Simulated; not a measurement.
{"case": "O as an interstitial at the interface of WSi₂(110) on Si(111)", "method": "The results below are calculated by density functional theory, and not measured. Each follows the name of its functional. The learned potential PET-MAD relaxed 269 starting structures. From its lowest, the roomiest holes and displacements of the best, r²SCAN in our DFT code (PAW, 500 eV, Gaussian smearing of 0.1 eV) relaxed 36 to 0.02 eV/Å on a shifted 3×3 k-mesh, and gave the listed sites' values on 6×6. The slab has a dipole correction. Its two ends are held, at the distance that PET-MAD's relaxation or else the clean cell gave, unless r²SCAN's stress across it was over 0.3 GPa and so reset that. HSE06, also in our DFT code, ran on the whole cell at r²SCAN's structures. Its value is its difference from r²SCAN on 4×4, added to r²SCAN's. Taking that on 3×3 instead moves the energies and shifts that are given by up to 0.02 eV. For 5 of HSE06's sites our DFT code warned that a state with a gap or unpaired electrons might lie lower, which wasn't pursued. Band edges are the bulk crystal's in the same functional, placed in the cell by the potential at its atoms. For the lower density, only each region's lowest site, and any undistorted rival of a distorted one, were relaxed again by r²SCAN in a wider cell, with spin where they had it and values on 3×3. The meshes leave a change of under about 0.03 eV between the densities unresolved. A site has spin only where a moment is given. Nothing has spin–orbit coupling.", "check_against_measurements": "This method failed its check against measurements: r²SCAN missed 14 segregation and partition energies at silicides and germanides by 0.46 eV (root mean square), against 0.28 eV for guessing zero, though nearly all of those rest on one study each and about half weren't at equilibrium. Its shifts at the lowest site missed 22 measured changes in the effective barrier, mostly at unknown densities of dopant, by 0.26 eV, against 0.29 eV for guessing no change, and had the right sign for only 11 of the 15 that were 0.1 eV or more. No measurement tested the segregation energy from the semiconductor's interior, which site is lowest, the barriers themselves, or any value in HSE06 or at the lower density.", "numerical_checks": "In 24 cases at contacts, r²SCAN single points in VASP came within 0.08 eV of our DFT code's for one segregation energy each and any shift, and a finer k-mesh moved those by up to 0.04 eV. A longer search found no lower site for that energy but for a form of Se in Si that only a dense sheet can take. A slab thinner by a fifth moved four dopants' energies at one contact by up to 0.07 eV from the semiconductor's interior and 0.13 eV from the metal's.", "limits": "This is one ordered interface at 0 K, with one dopant atom in each cell. It has no steps, dislocations, vacancies, clusters or second phases, which can dominate a real sample, and nothing tests whether so much of the dopant would dissolve.", "interface": "Calculated figures here are r²SCAN's, unless another method is named. WSi₂ (C11b, space group I4/mmm, with a = 3.21 and c = 7.80 Å before straining) is laid with its (110) face on Si(111), and its [0 0 1] direction along the semiconductor's [1 −1 0]. The semiconductor has r²SCAN's own lattice, and the contact is strained to fit it, by −1.3% along that direction and −2.1% across it. That leaves it under a mean compression of 7.7 GPa, which a relaxed film lacks. That stress raises a dopant's energy inside the contact by about 0.24 eV for each 5 Å³ that it adds, and does the opposite for one that shrinks the crystal. This orientation was picked because it fits a small cell, and needn't be the one in which a real film grows. The Si ends in a plane of 4 Si, with 1 bond between those atoms. The next plane has 1 Si, and the one over it 6 Si and 3 W. At the interface, 1 Si lies off the contact's own sites, and is counted with it. The bonds from the semiconductor to the contact, up to 1.2 times the sum of the covalent radii, are 4 Si–W of 2.58 to 2.68 Å and 3 Si–Si of 2.31 to 2.55 Å. The slab has 29 Å of the semiconductor under 16 Å of the contact. The contact's far face is held on the strained crystal's sites, and is bare. Hydrogen closes every bond of the semiconductor's far face. The learned potential PET-MAD searched over where each crystal ends and how the two lie, with single atoms of W and Si added or removed, and r²SCAN relaxed 7 of its lowest structures. The lowest of those was taken. Short anneals with that potential then found no lower arrangement of the same atoms. The search may have missed a lower structure, and kept only abrupt ones, so any mixing or further reaction of the two crystals is left out. The structure wasn't compared with a measured one.", "definitions": "The segregation energy is that of the cell with O on the lowest site found at the interface, less that with it on the lowest found in one side's interior, both as an interstitial. It is negative where the dopant prefers the interface, which reaches from about 2.5 Å under the boundary to 3.3 Å over it. The boundary is the height at which Si, below, meets WSi₂. The energies in sites count from that lowest site at the interface. Every cell is neutral and has one dopant, so in an interior too the dopants form a sheet. Its carriers can pass to the other side, 1 to 2 nm away, so that reference isn't a bulk crystal's at a set Fermi level. The shift is the doped cell's barrier for electrons less the clean cell's, from the electrostatic potential at the deep atoms of each side, so that it includes any band bending in the first 1 to 2 nm. The barrier for holes changes by as much the other way. A barrier lies between the Fermi level and a band edge of bulk Si, and is negative where the Fermi level is in that band. O was also tried in place of Si or W, with DFT only where the potential put that near the lowest. Sites that replace different atoms are compared at the chemical potentials that the crystals Si and WSi₂ set.", "warnings": ["Some of these results are doubtful; see the notes after them."], "dopant_density_in_1e14_per_cm2": 1.95, "segregation_energy_eV": {"from the interior of Si": {"r2SCAN": -0.69, "HSE06": -0.72}, "from the interior of WSi₂": {"r2SCAN": -5.17, "HSE06": -5.17}}, "electron_barrier_shift_eV": {"r2SCAN": -0.23, "HSE06": -0.26}, "lowest_site_at_the_interface": {"relaxed_in": "r2SCAN", "place": "the interface", "sort": "as an interstitial", "height_over_the_boundary_A": -1.1, "neighbours": "3 Si at 1.76 to 1.80 Å"}, "partition_energy_eV": {"inside WSi₂ less inside Si": {"r2SCAN": 4.48, "HSE06": 4.45}}, "barriers_eV": {"r2SCAN": {"clean": {"for electrons": 0.31, "for holes": 0.47}, "doped": {"for electrons": 0.08, "for holes": 0.7}}, "HSE06": {"clean": {"for electrons": 0.44, "for holes": 0.72}, "doped": {"for electrons": 0.18, "for holes": 0.98}}}, "at_a_lower_density_in_r2SCAN": {"dopant_density_in_1e14_per_cm2": 0.49, "segregation_energy_eV": {"from the interior of Si": -0.76, "from the interior of WSi₂": -5.29}, "electron_barrier_shift_eV": -0.06, "neighbours_at_the_interface": "3 Si at 1.78 to 1.81 Å"}, "over_all_sorts_of_site_in_r2SCAN": {"lowest_sort": {"at the interface": "in place of Si", "inside Si": "as an interstitial", "inside WSi₂": "in place of W"}, "segregation_energy_eV": {"from the interior of Si": -1.11, "from the interior of WSi₂": -4.23}, "electron_barrier_shift_eV": 0.15}, "sites": [{"relaxed_in": "r2SCAN", "place": "the interior of Si", "sort": "as an interstitial", "height_over_the_boundary_A": -15.0, "neighbours": "2 Si at 1.61 Å", "counts_as_the_interface": false, "energy_eV": {"r2SCAN": 0.69, "HSE06": 0.72}}, {"relaxed_in": "r2SCAN", "place": "the interface", "sort": "as an interstitial", "height_over_the_boundary_A": -2.4, "neighbours": "2 Si at 1.63 Å", "counts_as_the_interface": true, "energy_eV": {"r2SCAN": 0.27}, "electron_barrier_shift_eV": {"r2SCAN": -0.05}}, {"relaxed_in": "r2SCAN", "place": "the second atomic layer of Si", "sort": "in place of Si", "height_over_the_boundary_A": -1.8, "neighbours": "2 Si at 1.68 to 1.72 Å", "replaces_atom": 79, "moved_off_that_site_A": 0.9, "largest_move_of_another_atom_A": 0.7, "counts_as_the_interface": true, "energy_eV": {"r2SCAN": -0.42, "HSE06": -0.4}, "electron_barrier_shift_eV": {"r2SCAN": 0.15, "HSE06": 0.16}}, {"relaxed_in": "r2SCAN", "place": "the interface", "sort": "as an interstitial", "height_over_the_boundary_A": -1.1, "neighbours": "3 Si at 1.76 to 1.80 Å", "counts_as_the_interface": true, "energy_eV": {"r2SCAN": 0.0, "HSE06": 0.0}, "electron_barrier_shift_eV": {"r2SCAN": -0.23, "HSE06": -0.26}}, {"relaxed_in": "r2SCAN", "place": "the interface", "sort": "as an interstitial", "height_over_the_boundary_A": -1.1, "neighbours": "3 Si at 1.76 to 1.80 Å", "largest_move_of_another_atom_A": 0.9, "counts_as_the_interface": true, "energy_eV": {"r2SCAN": 0.09, "HSE06": 0.09}, "electron_barrier_shift_eV": {"r2SCAN": -0.23, "HSE06": -0.26}}, {"relaxed_in": "r2SCAN", "place": "the interface", "sort": "as an interstitial", "height_over_the_boundary_A": -1.0, "neighbours": "2 Si at 1.67 Å", "counts_as_the_interface": true, "energy_eV": {"r2SCAN": 0.27}, "electron_barrier_shift_eV": {"r2SCAN": -0.01}}, {"relaxed_in": "r2SCAN", "place": "the interior of WSi₂", "sort": "as an interstitial", "height_over_the_boundary_A": 7.8, "neighbours": "2 Si at 1.78 Å and 2 W at 2.04 Å", "counts_as_the_interface": false, "energy_eV": {"r2SCAN": 5.17, "HSE06": 5.17}}, {"relaxed_in": "r2SCAN", "place": "the interior of WSi₂", "sort": "in place of W", "height_over_the_boundary_A": 8.7, "neighbours": "3 Si at 1.68 to 1.94 Å", "replaces_atom": 113, "moved_off_that_site_A": 1.2, "counts_as_the_interface": false, "energy_eV": {"r2SCAN": 3.82}, "raises_the_upper_ends_levels_against_the_lowers_by_eV": {"r2SCAN": -0.13}}], "change_in_an_electrons_potential_energy": {"about": "In r²SCAN, with the dopant on that lowest site: the median over the other atoms in slices of 4 Å, against the deep atoms of Si.", "height_over_the_boundary_A": [-29, -26, -22, -17, -13, -10, -6, -2, 2, 6, 10, 15], "eV": [0.0, 0.0, 0.0, 0.0, 0.0, 0.0, -0.01, 0.05, 0.23, 0.23, 0.24, 0.23]}, "structures": {"about": "Cartesian positions in Å, both relaxed in r²SCAN. The doped one has the lowest site at the interface, and began from PET-MAD's relaxed structure. Atoms count from 1.", "cell": [[7.6993, 0.0, 0.0], [-3.8496, 6.6678, 0.0], [0.0, 0.0, 59.8041]], "boundary_z": 37.51, "held_atoms": [1, 2, 8, 9, 15, 16, 22, 23, 29, 30, 31, 32, 119, 120, 121, 122, 123, 124, 131, 132, 133, 134, 135, 136, 143, 144, 145, 146, 147, 148], "clean": ["Si -1.917 3.328 7.995", "Si 0.008 4.440 8.755", "Si 0.008 4.440 11.109", "Si 1.932 5.551 11.896", "Si 1.933 5.552 14.252", "Si -3.842 6.663 15.039", "Si -3.842 6.663 17.396", "Si -3.842 6.662 7.995", "Si 1.932 1.106 8.755", "Si 1.933 1.106 11.110", "Si 3.857 2.218 11.896", "Si 3.858 2.218 14.252", "Si -1.917 3.329 15.039", "Si -1.917 3.329 17.396", "Si 1.932 3.329 7.995", "Si 3.857 4.440 8.755", "Si 3.858 4.440 11.109", "Si -1.917 5.551 11.896", "Si -1.917 5.551 14.253", "Si 0.007 6.663 15.038", "Si 0.007 6.663 17.396", "Si 0.008 6.662 7.995", "Si 5.782 1.106 8.755", "Si 5.782 1.106 11.109", "Si 0.008 2.217 11.896", "Si 0.008 2.218 14.253", "Si 1.932 3.329 15.038", "Si 1.933 3.330 17.395", "H -1.917 3.329 6.500", "H -3.842 6.662 6.500", "H 1.932 3.328 6.500", "H 0.008 6.662 6.501", "Si 1.932 1.108 18.181", "Si 1.932 1.109 20.538", "Si 3.856 2.219 21.325", "Si 3.856 2.220 23.683", "Si -1.920 3.335 24.466", "Si -1.922 3.340 26.822", "Si 0.005 4.444 27.613", "Si 0.004 4.445 29.971", "Si 1.911 5.591 30.746", "Si 0.008 4.441 18.181", "Si 0.008 4.441 20.538", "Si 1.933 5.551 21.326", "Si 1.934 5.550 23.684", "Si -3.841 6.664 24.466", "Si -3.839 6.664 26.823", "Si 1.939 1.096 27.619", "Si 1.947 1.082 29.980", "Si 3.867 2.220 30.745", "Si 5.781 1.107 18.183", "Si 5.781 1.106 20.540", "Si 0.006 2.219 21.325", "Si 0.005 2.219 23.682", "Si 1.929 3.327 24.472", "Si 1.927 3.322 26.831", "Si 3.845 4.443 27.612", "Si 3.831 4.445 29.969", "Si -1.938 5.519 30.772", "Si 3.857 4.441 18.181", "Si 3.858 4.441 20.538", "Si -1.917 5.554 21.322", "Si -1.915 5.556 23.678", "Si 0.010 6.665 24.467", "Si 0.015 6.665 26.824", "Si 5.789 1.119 27.599", "Si 5.799 1.132 29.952", "Si 0.038 2.221 30.750", "Si 1.887 5.627 33.102", "Si 3.840 6.669 33.913", "Si 0.003 0.014 36.265", "Si 1.736 1.448 37.127", "Si 3.879 2.216 33.101", "Si -1.852 3.227 33.946", "Si 5.869 3.005 36.316", "Si -1.022 5.406 37.786", "Si -1.982 5.466 33.137", "Si -0.116 6.657 33.881", "Si 3.622 0.244 36.222", "Si 5.636 0.777 37.225", "Si 0.079 2.212 33.105", "Si 1.988 3.411 33.840", "Si 2.189 3.600 36.156", "Si 4.218 4.480 37.154", "W 4.984 4.603 39.635", "Si 6.257 2.342 39.584", "Si 7.537 0.152 39.631", "W -0.789 5.693 41.884", "Si 0.506 3.461 41.922", "Si 1.779 1.257 41.906", "W 4.990 0.140 44.168", "Si 2.429 4.581 44.174", "Si 3.705 2.371 44.167", "W 4.986 0.156 39.662", "Si 2.445 4.592 39.517", "Si 3.716 2.389 39.593", "W 6.929 1.263 41.903", "Si 4.345 5.689 41.867", "Si 5.622 3.474 41.872", "W 1.144 2.364 44.180", "Si 2.430 0.133 44.178", "Si -0.146 4.594 44.178", "W 1.142 2.345 39.577", "Si 2.429 0.196 39.635", "Si -0.050 4.551 39.697", "W 3.051 3.469 41.887", "Si 4.354 1.252 41.869", "Si 1.788 5.704 41.866", "W 4.992 4.586 44.171", "Si 6.277 2.358 44.178", "Si 7.554 0.147 44.171", "Si 0.308 3.476 37.419", "W 6.917 1.253 46.458", "Si 4.354 5.692 46.459", "Si 5.630 3.482 46.459", "W 1.144 2.364 48.740", "Si 2.431 0.135 48.746", "Si -0.143 4.594 48.747", "W 3.069 3.476 51.020", "Si 4.356 1.247 51.020", "Si 1.782 5.705 51.020", "W 4.994 4.587 53.304", "Si 6.281 2.358 53.304", "Si 7.556 0.148 53.304", "W 3.068 3.476 46.458", "Si 4.355 1.247 46.457", "Si 1.781 5.705 46.459", "W 4.994 4.587 48.739", "Si 6.280 2.358 48.745", "Si 7.556 0.148 48.746", "W -0.780 5.698 51.020", "Si 0.507 3.469 51.020", "Si 1.782 1.260 51.020", "W 4.994 0.142 53.304", "Si 2.431 4.580 53.304", "Si 3.707 2.371 53.304", "W -0.782 5.699 46.459", "Si 0.505 3.470 46.463", "Si 1.782 1.258 46.463", "W 4.994 0.142 48.739", "Si 2.431 4.580 48.745", "Si 3.706 2.371 48.745", "W 6.919 1.253 51.020", "Si 4.356 5.692 51.020", "Si 5.632 3.482 51.020", "W 1.144 2.364 53.304", "Si 2.431 0.135 53.304", "Si -0.143 4.593 53.304"], "doped": ["Si -1.917 3.328 7.908", "Si 0.008 4.440 8.668", "Si 0.031 4.423 11.023", "Si 1.958 5.533 11.810", "Si 1.976 5.519 14.166", "Si -3.796 6.628 14.953", "Si -3.778 6.615 17.311", "Si -3.842 6.662 7.908", "Si 1.932 1.106 8.668", "Si 1.955 1.089 11.023", "Si 3.883 2.199 11.809", "Si 3.901 2.185 14.166", "Si -1.871 3.294 14.953", "Si -1.853 3.281 17.311", "Si 1.932 3.329 7.908", "Si 3.857 4.440 8.668", "Si 3.880 4.423 11.023", "Si -1.892 5.532 11.810", "Si -1.874 5.519 14.167", "Si 0.054 6.629 14.952", "Si 0.072 6.615 17.309", "Si 0.008 6.662 7.909", "Si 5.782 1.106 8.668", "Si 5.805 1.089 11.023", "Si 0.033 2.198 11.810", "Si 0.051 2.185 14.167", "Si 1.979 3.295 14.952", "Si 1.998 3.281 17.309", "H -1.917 3.329 6.413", "H -3.842 6.662 6.414", "H 1.932 3.328 6.414", "H 0.008 6.662 6.414", "Si 2.000 1.057 18.096", "Si 2.018 1.045 20.453", "Si 3.944 2.154 21.244", "Si 3.962 2.141 23.603", "Si -1.809 3.253 24.383", "Si -1.792 3.243 26.740", "Si 0.131 4.348 27.544", "Si 0.145 4.335 29.908", "Si 2.074 5.465 30.665", "Si 0.075 4.391 18.095", "Si 0.094 4.378 20.452", "Si 2.020 5.486 21.242", "Si 2.039 5.471 23.601", "Si -3.732 6.584 24.376", "Si -3.712 6.571 26.731", "Si 2.063 1.000 27.538", "Si 2.086 0.973 29.900", "Si 4.019 2.111 30.634", "Si 5.848 1.056 18.098", "Si 5.866 1.043 20.456", "Si 0.094 2.154 21.238", "Si 0.111 2.141 23.594", "Si 2.035 3.246 24.390", "Si 2.049 3.229 26.751", "Si 3.976 4.348 27.514", "Si 3.983 4.335 29.865", "Si -1.802 5.411 30.702", "Si 3.924 4.390 18.097", "Si 3.943 4.377 20.455", "Si -1.828 5.488 21.238", "Si -1.808 5.476 23.595", "Si 0.118 6.583 24.388", "Si 0.140 6.570 26.747", "Si 5.922 1.018 27.518", "Si 5.952 1.013 29.872", "Si 0.184 2.108 30.687", "Si 2.100 5.502 33.022", "Si 4.014 6.578 33.891", "Si -0.023 -0.274 36.249", "Si 1.428 1.085 37.483", "Si 4.063 2.106 32.978", "Si -1.696 3.118 33.887", "Si 6.058 2.847 36.252", "Si -0.925 5.526 37.757", "Si -1.825 5.359 33.073", "Si 0.092 6.533 33.711", "Si 3.831 0.170 36.011", "Si 5.720 0.648 37.201", "Si 0.243 2.111 33.049", "Si 2.181 3.282 33.762", "Si 2.468 3.274 36.091", "Si 4.362 4.265 37.140", "W 4.976 4.599 39.632", "Si 6.229 2.368 39.610", "Si 7.500 0.142 39.613", "W -0.807 5.715 41.892", "Si 0.481 3.483 41.928", "Si 1.761 1.269 41.903", "W 4.977 0.153 44.170", "Si 2.414 4.593 44.171", "Si 3.690 2.381 44.169", "W 4.960 0.161 39.643", "Si 2.415 4.600 39.567", "Si 3.696 2.406 39.578", "W 6.912 1.272 41.894", "Si 4.333 5.703 41.865", "Si 5.605 3.489 41.870", "W 1.126 2.376 44.180", "Si 2.415 0.145 44.177", "Si -0.163 4.609 44.175", "W 1.103 2.388 39.615", "Si 2.397 0.231 39.594", "Si -0.099 4.567 39.689", "W 3.034 3.482 41.890", "Si 4.335 1.266 41.861", "Si 1.766 5.718 41.861", "W 4.975 4.597 44.172", "Si 6.261 2.368 44.176", "Si 7.539 0.158 44.170", "Si 0.459 3.387 37.295", "W 6.907 1.261 46.458", "Si 4.344 5.700 46.457", "Si 5.619 3.490 46.457", "W 1.139 2.369 48.740", "Si 2.426 0.139 48.746", "Si -0.149 4.598 48.746", "W 3.069 3.476 51.021", "Si 4.356 1.247 51.021", "Si 1.782 5.705 51.021", "W 4.994 4.587 53.304", "Si 6.281 2.358 53.304", "Si 7.556 0.148 53.304", "W 3.057 3.483 46.458", "Si 4.345 1.255 46.456", "Si 1.771 5.713 46.456", "W 4.988 4.591 48.739", "Si 6.275 2.362 48.744", "Si 7.551 0.152 48.745", "W -0.780 5.698 51.021", "Si 0.507 3.469 51.021", "Si 1.782 1.260 51.021", "W 4.994 0.142 53.304", "Si 2.431 4.580 53.304", "Si 3.707 2.371 53.304", "W -0.792 5.707 46.459", "Si 0.495 3.478 46.461", "Si 1.771 1.266 46.462", "W 4.988 0.146 48.739", "Si 2.426 4.585 48.744", "Si 3.701 2.375 48.744", "W 6.919 1.253 51.021", "Si 4.356 5.692 51.021", "Si 5.632 3.482 51.021", "W 1.144 2.364 53.304", "Si 2.431 0.135 53.304", "Si -0.143 4.593 53.304", "O 2.743 1.517 36.343"]}, "notes_on_the_results": {"warnings": ["At the interface r²SCAN puts O 0.42 eV lower in place of Si, so the main values aren't those of its lowest site.", "In r²SCAN the fit leaves WSi₂ under a mean pressure of 7.7 GPa, which can move a misfitting dopant's energy there by tenths of an eV from a relaxed film's.", "Inside WSi₂, r²SCAN puts O 1.35 eV lower in place of W, so the main value from there isn't counted from its lowest site."]}, "run_times": ["r²SCAN relaxation in our DFT code, 52 runs (148 to 149 atoms): 100 to 656 s each on 16 vCPUs (AMD EPYC).", "search of the dopant's sites with the learned potential PET-MAD (148 atoms): 759 s on 16 vCPUs (AMD EPYC).", "r²SCAN single point in our DFT code, 24 runs (2 to 149 atoms): 3 to 394 s each on 16 vCPUs (AMD EPYC).", "HSE06 single point in our DFT code, 12 runs (148 to 149 atoms): 222 to 399 s each on 32 vCPUs (AMD EPYC).", "HSE06 single point in our DFT code (2 atoms): 7 s on 16 vCPUs (AMD EPYC).", "r²SCAN relaxation in our DFT code, 4 runs (592 to 593 atoms): 919 to 1,909 s each on 60 vCPUs (Intel Xeon).", "r²SCAN single point in our DFT code, 4 runs (592 to 593 atoms): 526 to 793 s each on 60 vCPUs (AMD EPYC, Intel Xeon).", "r²SCAN band edges of a bulk crystal in our DFT code, 2 runs (2 atoms): 5 s each on 16 vCPUs (AMD EPYC).", "HSE06 band edges of a bulk crystal in our DFT code (2 atoms): 7 s on 16 vCPUs (AMD EPYC)."]}